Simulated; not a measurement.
{"formula": "CdGaSbS", "space_group": "R3m", "property": "piezoelectric response", "method": {"name": "r²SCAN+rVV10, from the Berry phases and stresses of strained cells, the Born charges and the vibrations at Γ, at 0 K, with the response to a field in r²SCAN", "program": "dft", "known_error": "In our tests of r²SCAN on three crystals like wurtzite, d₃₃ was 2 to 20% from the measured one, and a soft crystal's coefficients, or those whose electrons' and atoms' parts largely cancel, can be much further off."}, "notes": ["The coefficients are the independent ones of one domain, in Voigt's notation, with x along a and y in the plane of a and b. e is for a held strain, and d for a free crystal.", "The values leave out spin–orbit coupling.", "The remaining notes are on the crystal's structure and ground state.", "Without spin–orbit coupling, a narrow gap in r²SCAN+rVV10 of a compound of Sb, Te, Hg or Tl can be too wide as well as too narrow.", "With spin–orbit coupling a gap in r²SCAN+rVV10 is usually too narrow, so it needn't be nearer the real one than the gap without."], "caution": "Some of these results are doubtful; see the notes after them.", "values": {"largest_longitudinal_e_C_per_m2": 0.23, "largest_longitudinal_d_pC_per_N": 2.0, "largest_shear_d_pC_per_N": 1.7, "size_of_hydrostatic_d_pC_per_N": 2.2, "largest_longitudinal_g_mV_m_per_N": 19.2, "largest_thickness_coupling_k2_percent": 0.5, "largest_shear_thickness_coupling_k2_percent": 0.1, "largest_clamped_film_e31f_C_per_m2": 0.07, "largest_harvesting_figure_GPa": 0.0, "e_C_per_m2": {"e15": 0.01, "e22": 0.0, "e31": -0.08, "e33": -0.23}, "d_pC_per_N": {"d15": 0.7, "d22": -0.1, "d31": -0.1, "d33": -2.0}, "elastic_constants_GPa": {"C11": 100, "C12": 38.6, "C13": 33.8, "C33": 110, "C44": 20.4, "C14": -8.3}}, "structure": {"cell": {"a": 4.239, "c": 20.65}, "sites": [["Cd", "3a", 0, 0, 0], ["Ga", "3a", 0, 0, 0.489], ["Sb", "3a", 0, 0, 0.8655], ["S", "3a", 0, 0, 0.3762]], "relaxed_in": "r²SCAN+rVV10", "starting_structure": "a calculated one, made by putting other elements into a structure from the Materials Project or the Crystallography Open Database and relaxing it with the learned potential PET-OMat"}, "ground_state": {"method": "r²SCAN+rVV10", "program": "dft", "energy_above_hull_meV_per_atom": 14, "magnetic_order": "none"}, "notes_on_the_results": {"notes": ["The longitudinal e is largest in size along c, at −0.23 C/m². Of that, +0.79 comes from the electrons with the atoms held, and −1.02 from the atoms' shifts, to which the vibration at 307 cm⁻¹ (73% S and 26% Ga, by kinetic energy) gives −0.64.", "A plate's most nearly longitudinal thickness vibration has a coupling k² of up to 0.5%, with the plate's normal along c. Along it, the static permittivity with the cell held is 11.7, and the stiffness against stretching is 110 GPa. A shear thickness vibration's k² is up to 0.1%, with the normal along (x, y, z) = (0.00, 0.67, 0.75). Its motion is along (x, y, z) = (0.00, 0.74, −0.67), with an e of 0.06 C/m² in size and a stiffness at zero field of 36.4 GPa. The static permittivity along that normal is 12.0.", "In a film that its substrate holds in the plane, the transverse coefficient e₃₁,f, which is the charge on its faces for a stretch in the plane, is up to 0.07 C/m² in size, with the film's normal along (x, y, z) = (0.00, 0.89, 0.45). With that normal, e₃₁,f is −0.07 C/m² for a stretch along (x, y, z) = (0.00, −0.45, 0.89), against −0.03 for one across that. Of the −0.07, +0.57 comes from the electrons with the atoms held, and −0.64 from the atoms' shifts. The harvesting figure e₃₁,f²/ε is under 0.1 GPa.", "In size, the largest longitudinal d is 2.0 pC/N, along c. The largest voltage coefficient g of a plate with electrodes on its faces, which is d over the free crystal's permittivity, both along its normal, is 19.2 mV m/N, along c. The largest shear coefficient of any cut is 1.7 pC/N in size, with the field along (x, y, z) = (0.00, −0.55, 0.84), and the shear in a plane that contains the field. The hydrostatic coefficient, which is the polarisation that an equal pressure on all sides gives, is 2.2 pC/N in size. For a field along the polar axis, in whichever sense gives the larger result, the least of the three principal strain coefficients is 0.1 pC/N. That is no further from zero than its error of 0.8 pC/N, so its sign isn't settled.", "The electrons' and the atoms' parts largely cancel, so e and the figures that follow from it are rough."]}, "run_times": {"this_property": ["r²SCAN+rVV10 finite-difference Γ-point phonons with their ground state (4 atoms, 392 k-points): 28 s on 16 vCPUs (AMD EPYC).", "r²SCAN DFPT permittivity and Born charges with their ground state (4 atoms, 392 k-points, further k-points of its own for the field's response): 37 s on 16 vCPUs (AMD EPYC).", "r²SCAN+rVV10 single point with Berry-phase polarisation (4 atoms, 11×11×11 k-mesh): 43 s on 4 vCPUs (AMD EPYC).", "r²SCAN+rVV10 single point with Berry-phase polarisation, 4 runs (4 atoms, 11×11×11 k-mesh): 29 to 33 s each on 16 vCPUs (AMD EPYC), summing to 2.1 min.", "Together these used 54 vCPU-minutes."]}}